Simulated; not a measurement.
{"formula": "ScCoPt2", "space_group": "P4/mmm", "property": "magnetic ground state among collinear orders", "method": {"name": "r²SCAN", "program": "dft", "known_error": "On metals of V to Ni other than oxides and halides in our tests, it told rightly whether a magnet has a net moment or is an antiferromagnet in 82 of 96, made strong magnets' net moments 14% too large on average, and gave moments to 13 of 22 that have no magnetic order. Its competing phases and elements may have used any of our builds. Put on one zero, their energies agreed within 0.13 meV per atom in nine of ten, but about one magnetic run in fifty ended in another state."}, "notes": ["The moments are spins alone, and a site's is that within a sphere whose radius is about 0.4 of its atom's shortest bond.", "The values with spin–orbit coupling rest on a further run, with no atom moved and the spins started along c. All the others leave it out.", "r²SCAN puts the magnetic metals Cr, Fe and Co too low in energy beside many of their compounds, so one that has been made can seem unstable, most of all where that element is among its competing phases.", "Plain r²SCAN's moments in the antiferromagnetic metals that we tested were about right where the measured ones are large, but 1 to 2 μB too high where those are about 2 μB or less. Plain r²SCAN also gives moments, small or large, to many metals that have no magnetic order."], "caution": "Some of these results are doubtful; see the notes after them.", "structure": {"cell": {"a": 3.991, "c": 3.788}, "sites": [["Sc", "1a", 0, 0, 0], ["Co", "1c", 0.5, 0.5, 0], ["Pt", "2e", 0, 0.5, 0.5]], "relaxed_in": "r²SCAN", "starting_structure": "a calculated one from the Alexandria database"}, "values": {"magnetic_order": "antiferromagnetic", "kind_of_order_is_decided_in_this_method": true, "net_moment_μB_per_formula_unit": 0.0, "site_moments_μB": {"Co": [1.84, -1.84], "Pt": [0.08, -0.08, 0.0]}, "with_spin_orbit": {"sizes_of_spin_moments_μB": {"Co": 1.84}}, "without_it_on_the_same_k_points": {"sizes_of_spin_moments_μB": {"Co": 1.84}}, "list_of_orders_from_another_structure_or_filling": [{"order": "the ground state's order (spins opposed in none of the Co–Co pairs at 3.82 Å, half at 3.96 Å and all at 5.60 Å)", "energy_meV_per_magnetic_atom": -27}, {"order": "spins opposed in none of the Co–Co pairs at 3.82 Å, 3/4 at 3.96 Å and half at 5.60 Å", "energy_meV_per_magnetic_atom": -21}, {"order": "spins opposed in none of the Co–Co pairs at 3.82 Å, all at 3.96 Å and none at 5.60 Å", "energy_meV_per_magnetic_atom": -9.1}, {"order": "parallel spins", "energy_meV_per_magnetic_atom": 0}, {"order": "spins opposed in all of the Co–Co pairs at 3.82 Å, none at 3.96 Å and none at 5.60 Å", "energy_meV_per_magnetic_atom": 47}]}, "ground_state": {"method": "r²SCAN", "program": "dft", "energy_above_hull_meV_per_atom": 62}, "notes_on_the_results": {"notes": ["By their coarse meshes of k-points, the list's energies can be several meV off.", "The runs in the list of orders had another structure, spin state or filling of the orbitals than the ground state, so their energies don't measure the coupling of its spins.", "Spins are parallel out to 3.79 Å, and opposed in half of the Co–Co pairs at 3.99 Å and in half at 5.50 Å. The spins form alternating (100) layers, 4.0 Å apart.", "This is the lowest state found from nine collinear starts. The list's distances and energies, per Co, are from rougher runs with fewer k-points, on the structure to which parallel spins first relaxed. With the two compared states relaxed and with the full k-points, this state lies 12.7 meV per Co below parallel spins. The list leaves out further states, from +29 up.", "Parallel spins gain 33 meV per Co by a distortion that changes the crystal's symmetry, to which an opposed order led, and the comparison allows for that.", "In its magnetic order, a distortion strains the crystal by up to 2.0%, which is averaged out in the structure that is given."]}}